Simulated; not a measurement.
{"formula": "Li3HSe", "space_group": "Pm-3m", "property": "band gap", "method": {"name": "HSE06, without phonons or spin–orbit coupling, but for the values that name the coupling", "program": "our DFT code", "known_error": "In our tests on crystals other than halides to which it gave 4 to 6 eV, HSE06 missed 14 measured band gaps by 0.4 eV on average, nearly always too narrow, and 28 edges of absorption by as much, either way."}, "values": {"band_gap_eV": 4.42, "gap_type": "indirect", "valence_top_at": "M", "conduction_bottom_at": "X", "least_direct_gap_eV": 4.99, "least_direct_gap_at": "X", "band_gap_with_spin_orbit_eV": 4.42}, "structure": {"cell": {"a": 3.935}, "sites": [["Li", "3c", 0, 0.5, 0.5], ["H", "1b", 0.5, 0.5, 0.5], ["Se", "1a", 0, 0, 0]], "relaxed_in": "r²SCAN", "starting_structure": "a calculated one from the Alexandria database"}, "ground_state": {"method": "r²SCAN", "program": "our DFT code", "energy_above_hull_meV_per_atom": 34, "band_gap_eV": 4.23, "magnetic_order": "none"}, "repeats": [{"of": "relaxation and ground state", "report": ["VASP relaxed Li₃HSe again in r²SCAN, from our DFT code's structure but with its own starting spins, with VASP's own PAW files and energies of the elements. Our DFT code's values are in brackets.", "It has space group Pm-3m, with a = 3.937 Å (3.935 Å).", "Formation energy: −1.012 eV per atom (−1.011).", "Volume: 12.20 Å³ per atom (12.18).", "Gap in HSE06: 4.39 eV (4.42).", "Gap in r²SCAN: 4.20 eV (4.23).", "For the gap, VASP ran HSE06 on a coarse k-mesh. Its gap is corrected by the change in our DFT code's from that mesh to the ground state's, which is under 0.01 eV."], "run_times": {"this_calculation": ["The learned potential PET-OMat, finite-difference Hessian to precondition DFT's relaxation (5 atoms): 10 s on 4 vCPUs (Intel Xeon).", "Our DFT code, HSE06 single point with band energies (5 atoms, 54 k-points, bands at 2 k-points): 4 s on 16 vCPUs (Intel Xeon)."]}}, {"of": "a study of the band edges with spin–orbit coupling", "report": ["VASP calculated the crystal again in r²SCAN with spin–orbit coupling, self-consistently and with no atom moved. VASP's levels were taken at the k-points of our DFT code's edges. The bands without the coupling are our DFT code's.", "Band gap with the coupling: 4.20 eV, indirect, from M to X.", "Without the coupling, neither edge is a threefold level that lies clear of the other bands, so no split-off energy is given.", "The crystal has an inversion, which with time reversal keeps every level twofold, so no band's spins are split."]}], "notes_on_the_results": {"notes": ["Spin–orbit coupling doesn't change the gap in r²SCAN on this structure, and so is taken not to change HSE06's."]}, "run_times": {"this_property": ["Our DFT code, HSE06 single point with band energies (5 atoms, 5×5×5 k-mesh, bands at 4 k-points): 6 s on 16 vCPUs (Intel Xeon).", "Our DFT code, r²SCAN+SOC single point with band energies (5 atoms, 128 k-points, with a search for the band edges over many further k-points): 4 s on 4 vCPUs (Intel Xeon).", "Together these used 1.9 vCPU-minutes.", "Of these, the runs added for a study of the band edges with spin–orbit coupling (methods run: r²SCAN+SOC) used 16 vCPU-seconds.", "A calculation may also rest on runs that weren't added for it."]}}